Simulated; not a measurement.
{"step": "CH3CH(CH3)NC(CH3)NC(CH2)CH3* + O* → CH3CH(CH2)NC(CH3)NC(CH2)CH3* + OH*", "face": "Cu(111)", "about": "Part of a network of reactions for the thermal atomic layer deposition of Cu on itself. The slab was cut from the crystal at rev-vdW-DF2's lattice (a = 3.608 Å), and is 6.2 Å thick, with its lowest 50% of atoms held. In rev-vdW-DF2's tests of this slab with Cl, CO and an adatom, a finer k-mesh than the energies' moved an energy of adsorption by up to 0.02 eV (1.4%), a wider cell (where the site was the same) by 0.03 eV (2.2%), and more held layers by 0.04 eV (3.0%), where the percentages are of those energies' mean size.", "method": "Plane-wave PAW DFT in our DFT code. rev-vdW-DF2 made the structures and vibrations, from starts that learned potentials proposed, and r²SCAN+rVV10, optB88-vdW and RPBE are single points on those structures. optB88-vdW is close kin to rev-vdW-DF2, so their agreement shows little, and RPBE has no dispersion, so it binds large fragments too weakly. A star marks what is adsorbed. Each fragment is alone in its cell on a clean face, where a film that grows is crowded and rough. Energies are electronic, with no zero-point energy unless they say so. The slab is Cu100, with its lowest 50 atoms held, in a cell of 1.41 nm² by 25 Å, with a dipole correction. Its k-mesh is 2×2 shifted for structures and 3×3 shifted for energies, which are extrapolated from a Gaussian smearing of 0.2 eV. Each energy had a search for lower electronic states. rev-vdW-DF2's also tested for a magnet, and the other methods have spin only where it found one. Wavenumbers are with the slab held still, so by the reduced mass the stretch of a bond to one of its atoms is too low, by up to about half where that atom is much the lighter. Reactants and products are each at their lowest found, and apart, from runs that aren't among those timed here. Atoms count as bonded within 1.22 times the sum of their covalent radii plus 0.1 Å, and hollows of different stacking aren't told apart.", "search": "The learned potential PET-MAD began 18 scans and 40 guesses with the bonds half made, and refined the lowest, which it also tried at 24 other places. Another learned potential climbed from 32 copies of the lowest tops. DFT tried 2 of the lowest paths, and a lower one may exist. Moves between sites and conformers are taken to be faster than the step. One calculator jumped between all these structures, which is the likely cause of any warning on its trajectory's energy.", "known_errors": ["Against 15 barriers of small molecules on Ru, Rh, Ir and NiAl, derived from measurements (three are those of functionals that match molecular beams, one of them RPBE), the mean absolute error was 0.41 eV (46% of the mean size) in rev-vdW-DF2, 0.50 (55%) in r²SCAN+rVV10, 0.35 (39%) in optB88-vdW and 0.16 (18%) in RPBE. On average rev-vdW-DF2 put the 7 from the gas 0.56 eV (77%) too low, the 5 splittings on the surface 0.29 eV (31%) too low and the 3 recombinations 0.28 eV (22%) too high. In rev-vdW-DF2, 29 differences between them of over 0.2 eV (0.87 on average) were 58% off, and 86% had the right sign. So rev-vdW-DF2 missed our pass mark (0.2 eV and 25%, with differences under 50% off and 85% right in sign). RPBE met it. Trends between faces are barely tested. No measured case had a halogen, a precursor or a large ligand, or was on Mo or a silicide.", "A random 162 steps were searched again on PET-MAD alone, about three times as hard and from another seed. In rev-vdW-DF2 its top was over 0.1 eV lower (about 14% of a typical barrier) in 24, and that much higher in 11. Only 10 of the lower ones were converged saddles that lead to the products, and those were at most 0.5 eV lower.", "As a test of the program alone, VASP made r²SCAN+rVV10 single points on the same structures for 1099 steps of smaller fragments without spin. Its barriers differed from our DFT code's by a mean 0.004 eV (0.6% of their mean size), and by at most 0.03."], "outcome": "The top is a saddle that was converged on DFT's forces, with a negative curvature along its mode. DFT relaxations from its two sides gave the structures before and after it. Those could stop at 0.05 eV/Å, so either may be a shelf and no true minimum.", "top_above_the_reactants_eV": {"rev-vdW-DF2": 1.12, "r²SCAN+rVV10": 1.06, "optB88-vdW": 1.19, "RPBE": 1.41, "range": "0.35 eV, 29% of their mean size (0.13 eV without RPBE)"}, "reaction_energy_eV": {"rev-vdW-DF2": 0.14, "r²SCAN+rVV10": 0.04, "optB88-vdW": 0.19, "RPBE": 0.38, "range": "0.34 eV, 181% of their mean size (0.15 eV without RPBE)", "signs": "agree"}, "rates": {"about": "By transition-state theory, at kT/h over the highest in free energy of the top and the two sides, with no tunnelling, diffusion or count of equivalent paths. Where two fragments meet, a constant is per site, and is to be multiplied by both coverages. The adsorbate's atoms vibrate harmonically on a rigid slab, with imaginary modes and those under 50 cm⁻¹ raised to that, which understates the entropy of what is loosely bound.", "°C": [200, 300, 400], "forward": {"rev-vdW-DF2_zero_point_change_to_the_top_eV": -0.17, "rev-vdW-DF2_prefactor_over_the_top_at_300_°C_per_s": "7.6e+11", "log10_rate_constant_per_s": {"rev-vdW-DF2": [1.8, 3.5, 4.8], "r²SCAN+rVV10": [2.3, 4.0, 5.2], "optB88-vdW": [1.0, 2.9, 4.3], "RPBE": [-1.3, 1.0, 2.6], "range": [3.6, 3.0, 2.6], "range_without_RPBE": [1.3, 1.1, 0.9]}}, "backward": {"rev-vdW-DF2_zero_point_change_to_the_top_eV": -0.1, "rev-vdW-DF2_prefactor_over_the_top_at_300_°C_per_s": "9.6e+11", "log10_rate_constant_per_s": {"rev-vdW-DF2": [2.7, 4.3, 5.5], "r²SCAN+rVV10": [2.2, 3.9, 5.1], "optB88-vdW": [2.4, 4.1, 5.2], "RPBE": [2.2, 3.9, 5.1], "range": [0.5, 0.4, 0.4], "range_without_RPBE": [0.5, 0.4, 0.4]}}}, "in_rev-vdW-DF2": {"apart": {"CH3CH(CH3)NC(CH3)NC(CH2)CH3*": "C to 1 Cu; N to 2 Cu; N to 1 Cu", "O*": "O to 3 Cu", "CH3CH(CH2)NC(CH3)NC(CH2)CH3*": "C to 1 Cu (×2); N to 2 Cu; N to 1 Cu", "OH*": "O to 3 Cu"}, "along_the_path": {"before": {"eV_against_the_top_on_the_structures_mesh": -1.11, "parting_C18–H19_Å": 1.11, "forming_H19–O26_Å": 2.45, "bonded": "C to 1 Cu (×2); N to 2 Cu; N to 1 Cu; O to 3 Cu"}, "top": {"eV_against_the_top_on_the_structures_mesh": 0.0, "parting_C18–H19_Å": 1.46, "forming_H19–O26_Å": 1.2, "bonded": "C to 1 Cu (×3); N to 2 Cu; N to 1 Cu; O to 3 Cu"}, "after": {"eV_against_the_top_on_the_structures_mesh": -0.71, "parting_C18–H19_Å": 3.27, "forming_H19–O26_Å": 0.97, "bonded": "C to 1 Cu (×3); N to 2 Cu; N to 1 Cu; O to 3 Cu"}}, "at_the_top": {"bonds_to_the_slab_Å": {"C1–Cu(s)": [2.24], "C4–Cu(s)": [2.35], "N9–Cu(s)": [2.13, 2.17], "N15–Cu(s)": [2.0], "C18–Cu(s)": [2.22], "O26–Cu(s)": [1.94, 1.98, 2.05]}, "own_bonds_Å": {"C1–C4": 1.38, "C4–C5": 1.51, "C4–N9": 1.42, "N9–C10": 1.37, "C10–C11": 1.51, "C10–N15": 1.31, "N15–C16": 1.47, "C16–C18": 1.53, "C16–C22": 1.53, "H19–O26": 1.2}, "bader_charge_e": -1.39, "bader_charges_e": {"C1": -0.13, "C4": 0.3, "C5": 0.01, "N9": -1.13, "C10": 1.01, "C11": 0.02, "N15": -1.12, "C16": 0.35, "C18": -0.32, "C22": 0.02, "O26": -1.07}, "work_function_eV": {"clean": 5.04, "with_it": 3.94}, "d_band_centre_of_the_bonded_atoms_when_clean_eV": -2.45, "largest_move_of_a_slab_atom_Å": 0.19, "wavenumbers_cm-1": "1385i 67 77 87 119 125 145 160 166 180 201 210 224 227 252 312 314 334 384 401 419 459 477 489 505 542 571 619 649 758 787 819 841 876 925 928 960 976 993 1008 1013 1031 1087 1114 1143 1201 1233 1269 1287 1296 1317 1338 1347 1353 1358 1405 1410 1420 1423 1432 1437 1453 1486 1523 2864 2890 2927 2934 2940 2953 2981 2984 3000 3005 3012 3024 3062 3104", "structure_Å": "C1 0.00 0.00 2.19; H2 0.96 0.35 2.57; H3 -0.80 0.74 2.10; C4 -0.31 -1.34 2.27; C5 0.64 -2.32 2.92; H6 0.44 -3.35 2.60; H7 1.68 -2.07 2.68; H8 0.54 -2.27 4.02; N9 -1.56 -1.80 1.78; C10 -2.45 -2.41 2.63; C11 -2.22 -2.28 4.12; H12 -3.16 -2.17 4.66; H13 -1.60 -1.40 4.34; H14 -1.70 -3.17 4.51; N15 -3.47 -3.04 2.12; C16 -4.48 -3.64 3.01; H17 -3.97 -3.97 3.93; C18 -5.07 -4.90 2.36; H19 -6.25 -4.40 1.64; H20 -4.26 -5.64 2.24; H21 -5.78 -5.39 3.05; C22 -5.54 -2.60 3.40; H23 -6.33 -3.07 4.01; H24 -6.02 -2.17 2.51; H25 -5.10 -1.78 3.97; O26 -7.26 -3.91 1.22; Cu(s) 0.33 -0.71 0.09; Cu(s) -1.06 -2.99 0.03; Cu(s) -2.35 -0.78 0.09; Cu(s) -3.67 -3.03 0.13; Cu(s) -4.94 -5.25 0.17; Cu(s) -6.17 -2.87 -0.06; Cu(s) -7.55 -5.35 -0.05; Cu(s) -8.74 -2.99 0.13"}}, "notes": ["Whatever has over nine atoms other than H is in a wider cell than the rest. Each energy is taken against its own cell's clean slab."], "run_times": ["a search for a fragment's poses with the learned potential PET-MAD (125 atoms): 1,484 s on 16 vCPUs (Intel Xeon).", "a search for a step's saddles with the learned potential PET-MAD (126 atoms): 2,376 s on 16 vCPUs (Intel Xeon).", "rev-vdW-DF2 search for a saddle and its ends in our DFT code, with the learned potential PET-MAD choosing the steps (126 atoms): 1,319 s on 16 vCPUs (AMD EPYC).", "rev-vdW-DF2 relaxation of a slab in our DFT code (100 atoms): 52 s on 16 vCPUs (AMD EPYC).", "rev-vdW-DF2 single point on a slab in our DFT code, with a search for lower electronic states, 3 runs (100 to 126 atoms): 39 to 896 s each on 16 vCPUs (AMD EPYC, Intel Xeon).", "r²SCAN+rVV10 single point on a slab in our DFT code, with a search for lower electronic states, 2 runs (100 to 126 atoms): 264 to 1,045 s each on 16 vCPUs (AMD EPYC, Intel Xeon).", "optB88-vdW single point on a slab in our DFT code, with a search for lower electronic states, 2 runs (100 to 126 atoms): 144 to 194 s each on 16 vCPUs (Intel Xeon).", "RPBE single point on a slab in our DFT code, with a search for lower electronic states, 2 runs (100 to 126 atoms): 118 to 125 s each on 16 vCPUs (AMD EPYC, Intel Xeon).", "searches for saddles and their ends with a learned potential, and not DFT (126 atoms): 17 s on one shared H100.", "rev-vdW-DF2 force constants of an adsorbate by finite differences in our DFT code, 5 runs (126 atoms): 1,182 to 4,369 s each on 16 vCPUs (AMD EPYC, Intel Xeon)."]}